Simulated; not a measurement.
{"formula": "Ni2Zn3Sn2", "space_group": "P6_3/mmc", "property": "relaxed structure and formation energy", "method": {"name": "r²SCAN", "program": "dft", "known_error": "On alloys and other crystals with few anions or none in our tests, it missed measured formation enthalpies by 0.05 eV per atom and volumes by 1.5% on average. Its competing phases and elements may have used any of our builds. Put on one zero, their energies agreed within 0.13 meV per atom in nine of ten, but about one magnetic run in fifty ended in another state."}, "notes": ["A learned potential took the relaxation's first steps, and DFT finished it. No distortion of lower symmetry was looked for, except any that an order of spins or orbitals brings, so the crystal may be unstable against one.", "The values with spin–orbit coupling rest on a further run, with no atom moved. All the others leave it out.", "The hull is built from a list of measured and predicted phases of these elements, in the same method. Most of those were relaxed by a learned potential and then loosely by DFT, which in a few left the potential's cell as it was.", "In our tests the cohesive energies of 22 transition metals missed by 0.4 eV per atom on average, and a compound carries its elements' errors in proportion.", "The states at the Fermi level are averaged over about 0.1 eV.", "A label such as Ni1 counts that element's sites, in the structure's order.", "The formation energy is relative to ferromagnetic fcc Ni, hcp Zn and grey Sn.", "Our list of phases has no other structure of this formula, so none was compared.", "r²SCAN puts grey tin, the reference for Sn, about 0.1 eV per atom too far below white tin, the metal (against the real difference in Mehl et al., arXiv:2010.07168). So a metal's formation energy can be about 0.1 eV too high for each Sn atom, as our fit to measured intermetallics also finds, with a wide scatter. That changes its energy above the hull only where elemental Sn is a competing phase."], "structure": {"cell": {"a": 4.161, "c": 14.932}, "sites": [["Ni", "2a", 0, 0, 0], ["Ni", "2c", "1/3", "2/3", 0.25], ["Zn", "2d", "1/3", "2/3", 0.75], ["Zn", "4e", 0, 0, 0.1679], ["Sn", "4f", "1/3", "2/3", 0.0721]], "relaxed_in": "r²SCAN", "before_relaxation": {"source": "a guess, made by putting other elements into another crystal's structure, and relaxing or resizing it with learned potentials", "space_group": "P6_3/mmc", "cell": {"a": 4.166, "c": 14.891}, "sites": [["Ni", "2a", 0, 0, 0], ["Ni", "2c", "1/3", "2/3", 0.25], ["Zn", "2d", "1/3", "2/3", 0.75], ["Zn", "4e", 0, 0, 0.1677], ["Sn", "4f", "1/3", "2/3", 0.0718]]}}, "values": {"formation_energy_eV_per_atom": -0.193, "energy_above_hull_meV_per_atom": 0, "cohesive_energy_eV_per_atom": 3.08, "band_gap_eV": 0.0, "states_at_fermi_level_per_eV_per_atom": 0.28, "unenhanced_sommerfeld_coefficient_mJ_per_K2_per_mol_of_atoms": 0.65, "density_g_per_cm3": 8.17, "volume_Å3_per_atom": 15.99, "magnetic_order": "none", "formation_energy_with_spin_orbit_eV_per_atom": -0.191, "band_gap_with_spin_orbit_eV": 0.0, "states_at_fermi_level_with_spin_orbit_per_eV_per_atom": 0.28, "dimensions_of_bonding": 3, "is_polar": false, "nearest_neighbours_Å": {"Ni–Zn": 2.4, "Zn–Zn": 2.45, "Ni–Sn": 2.63}, "neighbours": {"Ni1": "2 Zn at 2.51 Å and 6 Sn at 2.63 Å", "Ni2": "9 Zn (3 at 2.40 and 6 at 2.70 Å) and 2 Sn at 2.66 Å", "Zn1": "3 Ni at 2.40 Å and 6 Zn at 2.70 Å", "Zn2": "4 Zn (1 at 2.45 and 3 at 2.70 Å), 4 Ni (1 at 2.51 and 3 at 2.70 Å) and 3 Sn at 2.80 Å", "Sn": "4 Ni (3 at 2.63 and 1 at 2.66 Å), 3 Zn at 2.80 Å and 3 Sn at 3.23 Å"}, "lowest_mixture_of_other_formulas": [{"formula": "Ni16Zn53", "space_group": "Cmce", "share_of_atoms": 0.558, "formation_energy_eV_per_atom": -0.201, "structure_is_from": "the Materials Project"}, {"formula": "NiSn", "space_group": "P6_3/mmc", "share_of_atoms": 0.313, "formation_energy_eV_per_atom": -0.21}, {"formula": "Sn", "share_of_atoms": 0.129}], "energy_above_that_mixture_meV_per_atom": -15}, "notes_on_the_results": {"notes": ["The relaxed crystal is itself among the listed phases, one built by analogy with a form of Pt₂Zn₃Sn₂.", "No lower state came from starting with parallel spins."]}, "run_times": {"relaxation_and_ground_state": ["The learned potential PET-OMat, first guess at the structure, which DFT may not use (14 atoms): 8 s on 4 vCPUs (AMD EPYC).", "r²SCAN single point, 5 runs (14 atoms): from 12 s (243 k-points, light settings) to 24 s (576 k-points) on 4 vCPUs (AMD EPYC), summing to 98 s.", "r²SCAN relaxation, 2 runs (14 atoms): 11 s (243 k-points, 6 steps) and 17 s (576 k-points, 4 steps) on 16 vCPUs (AMD EPYC).", "r²SCAN single point with band energies (14 atoms, 300 k-points, bands at 108 k-points): 13 s on 16 vCPUs (AMD EPYC).", "r²SCAN single point with density of states (14 atoms, 98 k-points, 784-point k-mesh for the density of states): 23 s on 4 vCPUs (AMD EPYC).", "r²SCAN+SOC single point with density of states (14 atoms, 98 k-points, 784-point k-mesh for the density of states): 32 s on 16 vCPUs (AMD EPYC).", "Together these used 28 vCPU-minutes."]}}